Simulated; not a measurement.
{"formula": "MgSi2B12", "space_group": "Pnma", "property": "point defect", "of": {"defect": "N on Si's site", "site": ["Si", "4c", 0.0817, 0.25, 0.8679]}, "method": {"name": "HSE06 supercell at one k-point, with the atoms held where r²SCAN left them after a search in PBEsol, and corrected for its size", "program": "VASP 6.6.1, with our DFT code for the band gap and the permittivities, and pydefect 0.10.1 for the correction"}, "notes": ["Only the nearest neighbours are listed, so longer bonds may be left out.", "The remaining notes are on the crystal's structure and ground state.", "The gap in r²SCAN is typically 20 to 30% too narrow, by our tests."], "caution": "Some of these results are doubtful; see the notes after them.", "structure": {"cell": {"a": 11.003, "b": 6.113, "c": 8.377}, "sites": [["Mg", "4c", 0.0709, 0.25, 0.1589], ["Si", "4c", 0.0817, 0.25, 0.8679], ["Si", "4c", 0.4155, 0.25, 0.1012], ["B", "4c", 0.1007, 0.25, 0.4454], ["B", "4c", 0.1534, 0.25, 0.6487], ["B", "4c", 0.3526, 0.25, 0.3454], ["B", "4c", 0.403, 0.25, 0.5569], ["B", "8d", 0.1693, 0.5148, 0.9668], ["B", "8d", 0.1728, 0.017, 0.5301], ["B", "8d", 0.2082, 0.5919, 0.1662], ["B", "8d", 0.213, 0.091, 0.3335]], "relaxed_in": "r²SCAN", "starting_structure": "a measured one from the Crystallography Open Database"}, "values": {"host_band_gap_eV": 2.64, "stable_charges": [1, 0, -1], "transition_levels": [{"charges": "+1/0", "above_valence_band_eV": 1.34, "below_conduction_band_eV": 1.3}, {"charges": "0/-1", "above_valence_band_eV": 1.74, "below_conduction_band_eV": 0.9}]}, "ground_state": {"method": "r²SCAN", "program": "our DFT code", "energy_above_hull_meV_per_atom": 0, "magnetic_order": "none"}, "notes_on_the_results": {"notes": ["Charges from +1 to −1 were calculated, in a supercell of 120 atoms whose images lie 10.4 Å apart. There, at one mean-value k-point, away from Γ, VASP relaxed 14 defect structures with PBEsol, and then, with r²SCAN, the best at each charge that the defect held. A relaxation stops, often at its first step in the second functional, once it is predicted to gain under 4 meV more in the first or 8 meV in the second, and that gain is counted. One that runs out of steps may have up to 50 meV left. The size correction (after Kumagai and Oba) uses a static permittivity of 9.2 to 11.9 by axis. Of two sites it is on the one that is lowest at a charge of +1, by 0.31 eV in PBEsol. Its other charges were started only there, and on another site its levels may differ.", "VASP then ran HSE06 on three of the defect's structures and on the perfect cell, with the atoms held. Those are the states that were stable in r²SCAN or might become so, and the hybrid hasn't tested any other charge. The valence-band top is the perfect cell's highest level, moved by r²SCAN's step from its k-point to the true top, and the gap of 2.6 eV is HSE06's by our DFT code.", "As the Fermi level rises through the gap, the defect's charge goes from +1 to 0, then −1. (+1/0) lies 1.34 eV above the valence-band top and 1.30 eV below the conduction-band bottom. (0/−1) lies 1.74 eV above the valence-band top and 0.90 eV below the conduction-band bottom.", "Counting from the valence-band top, the study from r²SCAN's energies, in the same gap, has (+1/0) at 1.39 eV; (0/−1) at 1.90 eV.", "At a charge of +1, it has 3 B at 1.67 to 1.75 Å, where Si had 4 B at 2.00 to 2.06 Å (of which 1 B is now 2.54 Å away), and lies 0.4 Å off the site. At a charge of 0, with one unpaired electron and 56% of the atoms' spin on one B, it has 3 B at 1.59 to 1.62 Å, where Si had 4 B at 2.00 to 2.06 Å (of which 1 B is now 2.81 Å away), and lies 0.7 Å off the site. At a charge of −1, it has 3 B at 1.59 Å, where Si had 4 B at 2.00 to 2.06 Å (of which 1 B is now 2.97 Å away), and lies 0.8 Å off the site, and 2 Mg atoms have moved 1.4 to 1.5 Å towards the defect's site.", "HSE06 often makes so wide a gap too narrow, by a few tenths of an eV or, in the widest, by over 2 eV, so levels may lie further from one edge or both than is given, and one just inside the true gap may be missed."], "on_the_method": {"known_error": "Twenty donors' levels were 0.13 eV from measured ones on average, but the eight deeper than 0.1 eV were 0.3 off and the worst 1.2."}}, "run_times": {"this_property": ["Our DFT code, r²SCAN single point (60 atoms, 16 k-points): 11 s on 4 vCPUs (AMD EPYC).", "Our DFT code, HSE06 single point with band energies (60 atoms, 16 k-points, bands at 4 k-points): 3.1 min on 32 vCPUs (AMD EPYC).", "Our DFT code, r²SCAN single point with band energies (60 atoms, 54 k-points, bands at 4 k-points): 25 s on 16 vCPUs (Intel Xeon).", "Our DFT code, r²SCAN DFPT Γ-point phonons, permittivity and Born charges with their ground state (60 atoms, 36 k-points, further k-points of its own for the field's response): 2.7 min on 16 vCPUs (Intel Xeon).", "pydefect, finite-size charge corrections, 14 runs: 2 to 5 s each on 4 vCPUs, summing to 45 s.", "Its runs, timed or not, include those on the perfect crystal, and the semilocal search for the defect's structures."]}}